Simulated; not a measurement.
{"formula": "Na2CaRuO4", "space_group": "Imma", "property": "refractive index and optical absorption", "method": {"name": "r²SCAN by independent particles, moved to HSE06's gap, without excitons, local fields, phonons or spin–orbit coupling", "program": "dft", "known_error": "We have no test on magnets, and in our tests on 54 other crystals with direct gaps over 1.2 eV, it missed the refractive index measured below the gap by 3% on average."}, "notes": ["The onsets share the error of HSE06's gap. In our one test on a magnet of a 4d or 5d metal HSE06's gap was about 2 eV wider than the measured one, and in 44 magnetic insulators of 3d metals it missed by 0.7 eV on average.", "The remaining notes are on the crystal's structure and ground state.", "r²SCAN can choose the wrong magnetic order, or give one to a crystal that really has none."], "caution": "Some of these results are doubtful; see the notes after them.", "values": {"refractive_index_at_long_wavelengths": 2.07, "electronic_permittivity": 4.29, "refractive_index_at_589_nm": 2.17, "refractive_index_at_589_nm_by_polarisation": {"along a": 2.22, "along b": 2.01, "along c": 2.26}, "birefringence_at_long_wavelengths": 0.212, "birefringence_at_589_nm": 0.252, "abbe_number": null, "onset_of_direct_absorption_at_1_per_μm_eV": 3.1, "onset_above_band_gap_eV": 0.69, "onset_of_direct_absorption_at_10_per_μm_eV": 3.27, "direct_absorption_at_589_nm_per_μm": 0, "efficiency_of_an_ideal_solar_cell_0.5_μm_thick_by_direct_absorption_percent": 3.5}, "structure": {"cell": {"a": 6.428, "b": 6.54, "c": 9.1}, "sites": [["Na", "4a", 0, 0, 0], ["Na", "4c", 0.25, 0.25, 0.25], ["Ca", "4b", 0, 0, 0.5], ["Ru", "4d", 0.25, 0.25, 0.75], ["O", "8h", 0, 0.0442, 0.7494], ["O", "8i", 0.2447, 0.25, 0.5328]], "relaxed_in": "r²SCAN", "starting_structure": "a calculated one from the Alexandria database"}, "ground_state": {"method": "r²SCAN", "program": "dft", "energy_above_hull_meV_per_atom": 25, "magnetic_order": "antiferromagnetic"}, "notes_on_the_results": {"notes": ["Every transition is moved up by 1.52 eV, which makes the least direct gap 2.51 eV, as in HSE06. The band gap in HSE06 is 2.41 eV, and without phonons nothing is absorbed between the two.", "The transition across r²SCAN's least direct gap is forbidden or nearly so: its Kane energy 2|p|²/m is under 0.01 eV. The first transition at that point whose mean Kane energy is 1 eV or more lies 2.38 eV higher.", "Direct absorption that is under 1 per μm, but can still matter in a thick piece, begins at the least direct gap of 2.51 eV.", "Some polarisation reaches 1 per μm at 3.07 eV, and at 3.20 eV all of them do, a spread of 0.12 eV. By axis, it is first reached at 3.20 eV along a, 3.07 eV along b and 3.10 eV along c.", "Up to 10 eV, the mean ε₂, smoothed by 0.1 eV, has peaks of 2.9 at 3.4 eV, 5.8 at 4.8 eV, 4.7 at 7.3 eV and 8.3 at 8.3 eV.", "The mean index rises by 0.0936 from 656 to 486 nm, for an Abbe number of 12.5, which doesn't count, since the crystal absorbs at or near those wavelengths.", "Sunlight (AM1.5G) offers 7.4 mA/cm² above the band gap of 2.41 eV, of which a film 500 nm thick on a mirror, with no reflection at its front, absorbs 1.8 by direct transitions. With only the radiative loss of a perfect absorber with that gap, a film's efficiency would be 3.5%. That is as uncertain as the absorption near the edge.", "The shift exceeds the gap that it corrects, so the strength of the absorption near the edge is uncertain. Where that absorption is strong, the index is uncertain too, even at long wavelengths. In a magnet one shift for all transitions is crude, and those within an ion's own shell, which colour many such crystals, are missing.", "The remaining notes are on the crystal's structure and ground state.", "Without a U, the gap in r²SCAN of a compound with moments on an open d shell can be several times too narrow.", "The ground state leaves out spin–orbit coupling, which is strong on Ru, and can change or remove the moments, and with them the order and any gap."]}, "run_times": {"this_property": ["HSE06 single point with band energies (32 atoms, 24 k-points, bands at 6 k-points, spin-polarised): 98 s on 16 vCPUs (Intel Xeon).", "r²SCAN single point with independent-particle optics (32 atoms, 96 k-points, 48-point k-mesh for the optics, 263 bands, k·p interpolation between the k-points, spin-polarised): 2.1 min on 16 vCPUs (Intel Xeon).", "r²SCAN single point with independent-particle optics (32 atoms, 96 k-points, 1 k-point for the optics, 80 empty bands, spin-polarised): 34 s on 16 vCPUs (Intel Xeon).", "Together these used 69 vCPU-minutes."]}}